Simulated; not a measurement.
{"series": "Ta adatoms at steps of Ru", "what_changes": "the step", "about": "These values are gathered from the members' own records, and the series may have further members that aren't given here. A pair of members is compared in the methods that have both. The methods disagree on it if two put it in opposite orders, each by more than any stated margin, and it's otherwise too close to tell if one is within that margin. Signs are counted likewise. A percentage is null where the mean size is within the margin. Agreement between methods doesn't show that they're right.", "quantities": [{"quantity": "barrier for hopping along the step's foot, in eV", "methods_and_checks": ["Plane-wave PAW in the DFT code. Sites and paths were searched on a learned potential that was corrected to each member's first method, and were converged in every semilocal one, while any hybrid's values are single points. The steps lie only four to six rows apart, and wider terraces weren't tried. That, the slab's thinness and its k-mesh can each move a small value by a large part of itself. A barrier for hopping is the highest saddle on the lowest route that was found from the adatom's lowest site to a copy of it, less that site's energy. Against 5 measured barriers along steps, r²SCAN+rVV10's median error is 35% (0.27 eV), and against 10 measured Ehrlich–Schwoebel barriers it is 0.15 eV (120% of their mean size), with 0.68 eV the worst. PBEsol's are 39% and 136%, and RPBE's 30% and 98%. Always guessing the median measured value would err by 18% and 0.05 eV (44%), so both miss our marks. It was noticed afterwards that one measured descent probably counts from a trap at the step's brink. Counted so, r²SCAN+rVV10's median error falls to 0.10 eV (85%), which still misses. Real steps have kinks, at which descent can be easier."], "members": [{"member": "a B step (with a triangular microfacet) of Ru(0001)", "note": "Its own record lists a doubt.", "r²SCAN+rVV10": 0.708, "RPBE": 0.636}, {"member": "an A step (with a square microfacet) of Ru(0001)", "note": "Its own record lists a doubt.", "r²SCAN+rVV10": 0.966, "RPBE": 0.898}], "agreement": {"margin": 0.02, "all methods": {"on_each_member's_sign": {"agree": 2, "disagree": 0}, "on_each_pair's_order": {"agree": 1, "disagree": 0}}}}, {"quantity": "Ehrlich–Schwoebel barrier, by a hop, in eV"}, {"quantity": "Ehrlich–Schwoebel barrier, by exchange, in eV"}, {"quantity": "energy at the step's foot, from the terrace, in eV", "methods_and_checks": ["Plane-wave PAW in the DFT code. Sites and paths were searched on a learned potential that was corrected to each member's first method, and were converged in every semilocal one, while any hybrid's values are single points. The steps lie only four to six rows apart, and wider terraces weren't tried. That, the slab's thinness and its k-mesh can each move a small value by a large part of itself. It is negative where the step's foot binds the adatom more strongly than the terrace does. It wasn't checked against measurements."], "members": [{"member": "a B step (with a triangular microfacet) of Ru(0001)", "note": "Its own record lists a doubt."}, {"member": "an A step (with a square microfacet) of Ru(0001)", "note": "Its own record lists a doubt."}]}, {"quantity": "adsorption energy at the step's foot, in eV", "methods_and_checks": ["Plane-wave PAW in the DFT code. Sites and paths were searched on a learned potential that was corrected to each member's first method, and were converged in every semilocal one, while any hybrid's values are single points. The steps lie only four to six rows apart, and wider terraces weren't tried. That, the slab's thinness and its k-mesh can each move a small value by a large part of itself. An adsorption energy is from the clean slab and the free atom, and is negative where the atom binds. Against 26 measured adsorption energies of metal atoms, nearly all on metals, r²SCAN+rVV10's median error is 26% (0.53 eV; always guessing the measured median gives 15%), and it binds too strongly in 21. That misses our mark of 10%."], "members": [{"member": "a B step (with a triangular microfacet) of Ru(0001)", "note": "Its own record lists a doubt.", "r²SCAN+rVV10": -8.61, "RPBE": -7.656}, {"member": "an A step (with a square microfacet) of Ru(0001)", "note": "Its own record lists a doubt.", "r²SCAN+rVV10": -9.071, "RPBE": -8.08}], "agreement": {"margin": 0.02, "all methods": {"on_each_member's_sign": {"agree": 2, "disagree": 0}, "on_each_pair's_order": {"agree": 1, "disagree": 0}}}}]}